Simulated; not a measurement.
{"formula": "SrCr6Ge6", "space_group": "Amm2", "property": "altermagnetism and spin splitting", "method": {"name": "r²SCAN", "program": "dft", "known_error": "Its classing of a given order agreed with a second analysis for all 137 antiferromagnets in our tests, so it is as sure as the calculated order and structure."}, "notes": ["The remaining notes are on the crystal's structure and ground state.", "r²SCAN puts the magnetic metals Cr, Fe and Co too low in energy beside many of their compounds, so one that has been made can seem unstable, most of all where that element is among its competing phases.", "r²SCAN can give a metal moments that are too large, or that the real one lacks, and can choose the wrong order.", "r²SCAN's large moments on Cr made several metals' volumes over 5% too large in our tests."], "caution": "The crystal's structure or ground state is in some doubt; see the notes after the results.", "structure": {"cell": {"a": 8.341, "b": 9.605, "c": 5.396}, "sites": [["Sr", "2a", 0, 0, 0], ["Cr", "4c", 0.2567, 0, 0.4819], ["Cr", "8f", 0.253, 0.2437, 0.2618], ["Ge", "4c", 0.351, 0, 0.982], ["Ge", "4d", 0, 0.1653, 0.5054], ["Ge", "4e", 0.5, 0.169, 0.5153]], "relaxed_in": "r²SCAN", "starting_structure": "a guess, made by putting other elements into a structure that a learned potential had relaxed, and scaling its cell"}, "values": {"is_altermagnet": false, "largest_spin_moment_within_a_sphere_μB": 3.08}, "ground_state": {"method": "r²SCAN", "program": "dft", "energy_above_hull_meV_per_atom": 40, "magnetic_order": "antiferromagnetic"}, "notes_on_the_results": {"notes": ["In the calculated order, spins are opposed in all of the Cr1–Cr2 pairs at 2.62 Å and in all of the Cr2–Cr2 pairs at 2.70 Å. An element's sites are numbered as they come in the structure. The real crystal's pattern can be another.", "It isn't an altermagnet, since a translation takes one spin's atoms to the other's, which makes the two spins' bands the same at every k-point. None of the orders that were searched is one.", "The remaining notes are on the crystal's structure and ground state.", "The crystal's relaxation began in space group P6/mmm with 13 atoms in the primitive cell, and didn't keep that symmetry.", "A non-collinear magnetic order, of which none was calculated, is likely to be lower."]}}